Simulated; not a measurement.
{"what": "The least recoil energy that knocks OH off a surface, as in sputtering and in the ion step of plasma atomic layer etching", "surface": "Si₀.₅Ge₀.₅(100), with OH on each dimer's Si and H on its Ge, on alternate sides of the row", "kick": "It's given to the group OH, led by its O, along the outward normal. All its atoms get the same velocity, whereas a real collision usually hits one. Of a recoil of the O alone, only 94% would be the motion of the group as a whole, so its threshold could be quite different.", "series": "Other records change the material, its ending, the modifier, its coverage, the kicked atoms or the angle.", "method": "Born–Oppenheimer molecular dynamics in plane-wave PAW DFT, with r²SCAN in VASP, a cutoff of 400 eV and no dipole correction. It has a shifted 2×2 mesh, Gaussian smearing of 0.08 eV, whose free energy it follows, and the PAW files Ge, H, O and Si.", "search": "The kicked atoms are given one common velocity, and the rest start still, at 0 K. Velocity Verlet moves them on VASP's forces, with no thermostat and a time step that keeps each move under about 0.1 Å. As bonds stretch, the electrons are solved again from spin-polarised starts, and a lower state is taken. A trial near the threshold then goes back to about where that state became the lower. The energy that it still gains is added to the outward motion of the kicked atoms and their ligands. A trial ends once the leading atom has turned back, or has come clear, with whatever it carries, by 2.5 Å more than the covalent radii's sum and at least 4 Å, or by 0.8 Å less once it's over the whole slab and pulled by under 0.2 eV/Å. One that does neither in 1.6 ps or 700 steps, or that nears the slab's next image, counts as not leaving. One that is clear counts as leaving if it has energy to spare. That is its kinetic energy along the normal, less the binding that remains and the numerical drift of the total energy, of which a hot molecule, or one with atoms that weren't kicked, is charged only its rise's share. The binding comes from the slab and the fragment calculated apart, each neutral and as it stands. Kicks are tried until one that takes it off and one that doesn't lie within 6%. That assumes that a stronger kick never does less, which can fail where the atom runs into others or can take them with it. Where that seemed likely, a weaker kick was tried too.", "limits": "This is one site and one direction, and counts only the first flight. What leaves is taken to be neutral, and the electrons stay in their lowest state that was found. Their total spin is free to change, which a real flight may be too quick for, and would then cost more. There are no vibrations, which would spread the threshold, and no spin–orbit coupling, which would lower it for a heavy open-shell atom. It isn't the ion energy at which sputtering begins, since an ion passes on only part of its energy, and that has to be turned outwards.", "check_against_measurements": "Three thresholds in r²SCAN were checked against electron-beam damage. A threshold's largest part is the energy to free an atom, which was checked by 24 elements' cohesive energies, without zero-point or spin–orbit terms. In r²SCAN those are a mean of 0.36 eV (6%) off, and the differences between elements 0.51 eV (25%), of which 94% have the right sign. The three thresholds meet the marks that were set beforehand, and those differences miss theirs, of 20%. Neither check has a surface of this sort, so it's unchecked.", "slab": "Ge₂₈H₂₄O₄Si₂₈, over 122 Å². The slab was cut from the bulk crystal, with 7 atomic layers and an H-capped back. The lowest 2 layers and their H are held. The best arrangements from annealing with the learned potential PET-MAD-S were at most 0.01 eV lower in DFT. The alloy is one random arrangement, with each layer half Ge and every dimer Si–Ge, whereas Ge gathers at a real face. Its lattice is r²SCAN+rVV10's, from our DFT code. Its free atoms were relaxed in r²SCAN in VASP, to a largest force of 0.02 eV/Å.", "threshold_in_r²SCAN": {"eV": 5.67, "between_eV": [5.49, 5.792], "found": "where the spare energy vanishes, by interpolation", "the_O_leaves_just_above_it_as": "OH", "ratio_to_the_frozen_removal_energy": 1.2}, "the_kicked_atoms": {"about": "In r²SCAN, before the kick. Bonds are judged by distance, up to 1.25 times the covalent radii's sum, but none is counted between a compound's cations, and only one for an H on a non-metal. Bader's charges scatter by about 0.1 e between like atoms, and divide a bond between the host's own atoms unreliably.", "kicked_mass_Da": 17.0, "depth_of_the_O_under_the_highest_atom_Å": 0.57, "bonds_to_the_rest_Å": {"O–Si": [1.66]}, "bonds_within_the_group_Å": {"O–H": [0.96]}, "Bader_charges_e": {"the_kicked_O": -1.46, "the_whole_group": -0.8, "mean_of_the_atoms_that_hold_it": {"Si": 1.16}}, "the_slab's_gap_on_these_k_points_eV": 1.52}, "frozen_removal_energy": {"about": "The energy to take the kicked atoms far away with every atom frozen, theirs and the slab's, as single points on the r²SCAN structure. The slab and the free atoms are each neutral, and each the lowest that a few starting spins led to. The other methods start from r²SCAN's electronic states, and only rVV10 has long-range dispersion. Nothing relaxes, so it's more than a desorption energy.", "eV": {"r²SCAN": 4.72, "r²SCAN+rVV10": 4.78, "PBEsol": 5.06, "RPBE": 4.44, "HSE06": 4.69}, "the_methods": "agree that it costs energy", "spread_eV": 0.62, "spread_%_of_r²SCAN's": 13.1, "moments_in_r²SCAN_μB": {"free OH": 1, "the slab that is left": 1.0}}, "trials_in_r²SCAN": [{"kick_eV": 5.49, "outcome": "OH comes clear, but would fall back", "after_fs": 106, "steps_calculated": 84, "highest_rise_of_the_group's_centre_Å": 2.6, "kinetic_energy_along_the_normal_eV": 0.01, "binding_that_remains_eV": 0.21, "spare_eV": -0.28, "gained_by_changes_of_spin_state_eV": 0.03, "drift_of_the_total_energy_%_of_the_kick": 1.4}, {"kick_eV": 5.792, "outcome": "OH leaves", "after_fs": 69, "steps_calculated": 58, "highest_rise_of_the_group's_centre_Å": 2.75, "kinetic_energy_along_the_normal_eV": 0.43, "binding_that_remains_eV": 0.16, "spare_eV": 0.2, "gained_by_changes_of_spin_state_eV": 0.01, "drift_of_the_total_energy_%_of_the_kick": 1.3}, {"kick_eV": 6.905, "outcome": "OH leaves", "after_fs": 49, "steps_calculated": 36, "highest_rise_of_the_group's_centre_Å": 2.83, "kinetic_energy_along_the_normal_eV": 1.75, "binding_that_remains_eV": 0.15, "spare_eV": 1.53, "gained_by_changes_of_spin_state_eV": 0.15, "drift_of_the_total_energy_%_of_the_kick": 1.1}], "the_slowest_flight_that_left": {"about": "In r²SCAN, after the kick of 5.792 eV. The rise, the kinetic energy and the pull are along the normal, for the centre of mass of the kicked atoms with any ligands that hung on them, less any that have broken away. Their moment is that within the PAW spheres, which hold only part of it.", "columns": ["fs", "rise_Å", "kinetic_energy_eV", "the_cell's_potential_energy_eV", "pull_back_eV_per_Å", "moment_μB"], "rows": [[6.97, 0.53, 4.23, 1.51, 3.85, 0.0], [15.38, 1.04, 2.49, 2.95, 2.87, 0.0], [25.88, 1.52, 1.38, 4.03, 1.6, 0.41], [40.88, 2.03, 0.78, 4.77, 0.83, 0.59], [58.88, 2.51, 0.5, 5.06, 0.4, 0.66]], "hardest_pull_eV_per_Å": 3.88, "at_a_rise_of_Å": 0.44, "as_OH_comes_clear": {"angle_from_the_normal_deg": 24, "kinetic_energy_of_its_sideways_motion_eV": 0.09, "kinetic_energy_of_its_rotation_and_vibration_eV": 0.01, "kinetic_energy_of_the_slab_eV": 0.39, "largest_move_of_an_atom_of_the_slab_Å": 0.46}}, "tests_of_the_method": {"The frozen removal energy in r²SCAN on a Γ-centred 3×3 mesh": {"eV": 4.72, "difference_eV": 0.0, "difference_%": 0.0}}, "structure": {"about": "In Å, with atoms counted from 0.", "cell": [[11.067, 0.0, 0.0], [0.0, 11.067, 0.0], [0.0, 0.0, 25.2]], "symbols": ["Si", "Si", "Ge", "Si", "Ge", "Si", "Ge", "Ge", "Ge", "Si", "Ge", "Si", "Si", "Si", "Ge", "Ge", "Si", "Ge", "Ge", "Si", "Ge", "Si", "Si", "Ge", "Si", "Ge", "Si", "Ge", "Si", "Ge", "Ge", "Si", "Ge", "Si", "Si", "Ge", "Si", "Ge", "Ge", "Si", "Ge", "Si", "Si", "Ge", "Ge", "Ge", "Si", "Si", "Si", "Ge", "Si", "Ge", "Si", "Ge", "Si", "Ge", "H", "H", "H", "H", "H", "H", "H", "H", "H", "H", "H", "H", "H", "H", "H", "H", "O", "H", "H", "O", "H", "H", "O", "H", "H", "O", "H", "H"], "positions": [[8.3, 5.533, 2.959], [0.0, 8.3, 2.959], [8.3, 0.0, 2.959], [0.0, 2.767, 2.959], [2.767, 5.533, 2.959], [5.533, 8.3, 2.959], [2.767, 0.0, 2.959], [5.533, 2.767, 2.959], [9.683, 4.15, 4.343], [1.383, 6.917, 4.343], [9.683, 9.683, 4.343], [1.383, 1.383, 4.343], [4.15, 4.15, 4.343], [6.917, 6.917, 4.343], [4.15, 9.683, 4.343], [6.917, 1.383, 4.343], [0.049, 5.52, 5.708], [2.754, 8.275, 5.749], [0.003, 0.042, 5.769], [2.721, 2.81, 5.677], [5.539, 5.529, 5.73], [8.255, 8.302, 5.692], [5.547, 11.051, 5.719], [8.334, 2.739, 5.794], [1.363, 4.132, 7.137], [4.164, 6.915, 7.231], [1.402, 9.698, 7.075], [4.116, 1.39, 7.0], [6.94, 4.161, 7.08], [9.662, 6.905, 7.004], [6.904, 9.67, 7.176], [9.719, 1.398, 7.24], [2.726, 5.49, 8.628], [5.539, 8.304, 8.652], [2.773, 11.053, 8.378], [5.534, 2.78, 8.397], [8.284, 5.538, 8.385], [11.05, 8.329, 8.396], [8.341, 11.062, 8.649], [0.038, 2.768, 8.585], [4.215, 4.086, 9.984], [6.984, 6.841, 9.858], [4.087, 9.763, 9.856], [6.833, 1.431, 9.962], [9.641, 4.228, 9.886], [1.292, 6.982, 9.958], [9.768, 9.618, 9.945], [1.454, 1.293, 9.826], [6.045, 5.098, 11.154], [8.798, 7.778, 11.143], [5.005, 0.425, 11.144], [7.767, 3.331, 11.188], [10.534, 6.034, 11.178], [2.258, 8.891, 11.145], [0.489, 10.616, 11.096], [3.262, 2.164, 11.162], [7.483, 4.721, 2.046], [9.133, 6.326, 2.044], [0.831, 9.102, 2.049], [10.237, 7.505, 2.044], [7.467, 10.225, 2.018], [9.121, 0.841, 2.006], [10.257, 1.954, 2.036], [0.807, 3.582, 2.037], [3.584, 6.371, 2.0], [1.93, 4.685, 2.029], [6.342, 9.119, 2.042], [4.724, 7.488, 2.036], [1.928, 10.234, 2.017], [3.598, 0.842, 2.015], [6.372, 3.599, 2.017], [4.704, 1.916, 2.021], [5.567, 5.543, 12.68], [6.11, 6.191, 13.145], [8.359, 8.136, 12.584], [5.363, 10.929, 12.665], [5.916, 0.417, 13.228], [8.173, 2.979, 12.639], [10.866, 5.504, 12.715], [0.342, 6.066, 13.281], [2.658, 8.541, 12.598], [0.002, 11.069, 12.617], [0.577, 0.601, 13.109], [2.816, 2.489, 12.61]], "held_atoms": [0, 1, 2, 3, 4, 5, 6, 7, 8, 9, 10, 11, 12, 13, 14, 15, 56, 57, 58, 59, 60, 61, 62, 63, 64, 65, 66, 67, 68, 69, 70, 71], "kicked_atoms": [78, 79], "direction_of_the_kick": [0, 0, 1], "moves_of_over_0.2_Å_by_the_end_of_the_trial_at_5.792_eV": {"Si 52": [0.02, -0.03, 0.42], "H 73": [0.1, -0.41, 0.19], "O 78": [-0.36, 0.41, 2.75], "H 79": [-0.51, 0.6, 2.68]}}, "run_times": ["r²SCAN relaxation in VASP (84 atoms): 767 s on 32 vCPUs (Intel Xeon).", "single point in VASP (r²SCAN), 7 runs (82 to 84 atoms): 78 to 556 s each on 32 vCPUs (AMD EPYC).", "single points of a free atom or molecule in VASP, in several spin states (r²SCAN), 4 runs (2 atoms): 31 to 53 s each on 16 vCPUs (AMD EPYC, Intel Xeon).", "a leg of a r²SCAN trajectory in VASP, 7 runs (84 atoms): 1,196 to 4,590 s each on 32 vCPUs (AMD EPYC).", "single points in VASP (r²SCAN, r²SCAN+rVV10, PBEsol, RPBE), 2 runs (82 to 84 atoms): 208 to 313 s each on 32 vCPUs (AMD EPYC).", "single points of a free atom or molecule in VASP, in several spin states (r²SCAN, r²SCAN+rVV10, PBEsol, RPBE) (2 atoms): 46 s on 16 vCPUs (AMD EPYC).", "r²SCAN single point in VASP, with Bader's charges by critic2 (84 atoms): 205 s on 32 vCPUs (AMD EPYC).", "single points in VASP (r²SCAN, HSE06), 2 runs (82 to 84 atoms): 1,173 to 2,309 s each on 32 vCPUs (AMD EPYC).", "single points of a free atom or molecule in VASP, in several spin states (r²SCAN, HSE06) (2 atoms): 74 s on 16 vCPUs (AMD EPYC)."]}